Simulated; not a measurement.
{"material": "amorphous SiO₂/largely crystalline HfO₂ with an oxide layer of 50% Ca and 50% Ta", "family": "dipole layers between amorphous silica and largely crystalline hafnia", "design": {"dopant": "Ta", "codopant": "Ca", "share": 50}, "added_cations_1e14_per_cm2": {"Ca": 3.63, "Ta": 3.63}, "method": "Learned potentials made this structure. NEP89 quenched the two films, and PET-MAD relaxed them, and then, with every mass set to 25 u, melted the middle of the stack at 5000 K, held it at 3200 K for 4.5 ps, cooled it to 1400 K in 9 ps and then to 100 K, and relaxed it. r²SCAN at 500 eV (PAW, Γ point, dipole correction) then relaxed it for up to 12 steps, towards 0.12 eV/Å. Atoms tagged 0 stayed where the potentials put them, and those tagged 2 moved as one body. The undoped stacks' and crystalline oxides' values were calculated beforehand in the DFT code, with the same PAW files. A threshold shift is the vacuum step of a blank, which is the same stack with a layer of HfO₂, less this stack's.", "check_against_measurements": "This method missed its check: for six elements, differences between mean shifts were 0.32 V off, where 0.25 was allowed and predicting no change gives 0.44. That supports a large change's direction, and not its size. The other quantities are unchecked. No measured shift was compared for Ca.", "limits": "There is no silicon channel, gate metal or fixed charge, and the layer was put at the interface by hand. The potentials have no explicit long-range electrostatics. PET-MAD's energies favour large dipoles more than r²SCAN's do, so it probably exaggerates differences between layers. The slab's free faces can set its gap. The melt's height is fixed by an assumed volume for each oxide, which the added thickness mostly repeats.", "note": "This is one small glass. Its step scatters from glass to glass by 0.6 to 1.2 V, depending on the layer, so only the mean of many is a prediction. A state's shares are as the DFT code divides it among the atoms, and another division would give other shares.", "zero_of_the_shifts": "The blank only adds HfO₂ to HfO₂, which should shift nothing, yet its vacuum step lies 0.26 ± 0.05 V from that of the stack with no layer, for an unknown cause. So the zero of these shifts is unsure by about that much, and those from the blank were mostly more negative than the measured ones.", "threshold_shift_of_all_cells_V": {"mean": -0.554, "standard_error": 0.076, "cells": 128, "mean_from_the_stack_with_no_layer": -0.289}, "r2SCAN": {"vacuum_step_hafnia_less_silica_eV": -1.196, "slab_gap_eV": 3.832, "highest_filled_state_shares": {"O": 0.95, "Si": 0.0, "Hf": 0.04, "Ca": 0.0, "Ta": 0.0}, "lowest_empty_state_shares": {"O": 0.37, "Si": 0.01, "Hf": 0.09, "Ca": 0.02, "Ta": 0.51}, "threshold_shift_V": -0.506, "largest_force_left_eV_per_angstrom": 0.098, "dopants": {"Ca": {"effective_coordination_number": 4.81, "oxygen_bond_angstrom": 2.336, "share_of_its_oxygens_on_Si": 0.71, "share_of_its_oxygens_on_Hf": 0.35}, "Ta": {"effective_coordination_number": 4.83, "oxygen_bond_angstrom": 1.916, "share_of_its_oxygens_on_Si": 0.26, "share_of_its_oxygens_on_Hf": 0.58}}, "Si_O_Si_bridges": 40, "oxygens_on_one_Si": 18, "O_O_bonds": 0}, "structure_from_the_learned_potentials": {"cell_angstrom": [10.5, 10.5, 29.0], "elements": "O O O O O Si Si Si Si O Si Si O O O O O O O O Si Si O O Si Si O O O O Si O O Si Si O O Si O O Si Si Si Si O Si O O O O O O Si Si O O O Si O O O O O Si O O O O O Si O O Hf O Hf Hf Hf Hf O O O O O O O O O O O Hf O O O O O O O O O O O O O O Hf Hf Hf O O O O O Hf Hf Hf O O O O O Hf Hf Hf Hf Hf Hf O Hf O Hf Hf O O O O O Hf Hf O O Hf O O O Ca Ta O Ta Ca Ca O O O O O O O O O O Ca Ta O Ta O O", "tags": "0110100111100100111001010110001111000011111110111000011100000000001110012211112111212112212221211212122112122121212112121221222211221111212221121111111111111111111111", "positions_angstrom": [[1.5, 6.109, 8.568], [10.433, 1.468, 11.747], [1.811, 7.69, 17.82], [9.453, 1.032, 5.241], [7.573, 3.148, 15.161], [4.208, 8.184, 6.246], [9.647, 2.476, 6.036], [0.374, 6.705, 18.266], [8.939, 7.509, 16.089], [3.528, 9.416, 10.461], [7.318, 4.004, 9.504], [3.072, 6.487, 8.434], [7.533, 4.379, 7.937], [10.184, 5.461, 12.376], [8.498, 3.562, 5.622], [2.8, 2.696, 7.56], [2.127, 1.658, 9.777], [6.016, 4.802, 10.135], [2.297, 7.535, 12.102], [9.347, 2.106, 7.599], [7.524, 4.675, 6.351], [2.086, 2.99, 10.734], [7.769, 8.031, 7.679], [5.626, 2.957, 11.965], [6.704, 9.218, 7.709], [0.328, 7.116, 8.916], [7.522, 6.923, 16.662], [3.265, 4.152, 5.476], [8.193, 6.123, 5.966], [9.105, 8.671, 5.439], [4.867, 4.214, 11.131], [3.755, 0.091, 14.675], [9.136, 0.467, 9.727], [6.497, 1.775, 11.163], [9.963, 10.041, 5.752], [0.976, 9.902, 5.233], [5.645, 8.907, 6.524], [2.952, 1.328, 8.424], [5.547, 0.478, 11.02], [3.522, 3.75, 10.371], [10.045, 4.944, 10.872], [2.626, 8.073, 10.598], [9.196, 0.535, 11.348], [9.068, 2.707, 15.459], [9.907, 6.385, 10.017], [2.338, 2.895, 6.003], [7.834, 1.328, 11.93], [3.509, 6.861, 9.942], [8.648, 4.225, 10.404], [3.351, 7.867, 7.599], [0.69, 3.065, 5.871], [9.98, 10.101, 7.374], [4.397, 5.188, 6.114], [4.84, 10.155, 9.829], [5.863, 9.129, 9.115], [4.424, 5.265, 12.289], [5.934, 4.643, 5.911], [2.359, 10.478, 5.848], [3.961, 5.355, 7.682], [3.424, 9.337, 5.426], [2.252, 0.192, 7.48], [2.692, 1.472, 5.253], [4.458, 0.77, 8.688], [8.807, 7.499, 6.572], [10.143, 7.243, 7.436], [4.354, 6.725, 5.499], [1.161, 8.276, 9.804], [0.826, 4.002, 10.442], [6.884, 2.438, 9.719], [9.003, 0.622, 8.156], [7.481, 0.161, 7.726], [9.169, 7.422, 14.479], [3.979, 5.079, 23.338], [5.129, 3.328, 23.763], [8.196, 8.631, 19.635], [5.372, 3.237, 18.219], [0.241, 3.559, 18.316], [10.225, 0.048, 17.305], [10.379, 3.338, 23.767], [9.895, 5.42, 18.861], [4.482, 7.88, 13.797], [1.941, 2.421, 17.844], [2.687, 3.336, 23.714], [6.768, 4.819, 18.106], [5.45, 5.079, 21.949], [9.8, 1.799, 18.192], [2.06, 2.226, 14.952], [5.448, 8.581, 21.947], [10.376, 10.337, 23.762], [3.066, 1.272, 16.319], [7.934, 10.335, 23.713], [7.976, 8.585, 21.755], [5.45, 1.582, 21.944], [6.616, 8.728, 18.288], [2.684, 10.332, 23.71], [9.202, 10.29, 19.193], [1.928, 6.488, 14.699], [2.728, 1.588, 21.755], [0.578, 10.486, 13.906], [2.726, 8.586, 21.75], [9.879, 7.85, 18.975], [5.126, 10.331, 23.76], [5.124, 6.829, 23.762], [4.265, 1.383, 18.615], [5.94, 6.732, 17.934], [1.314, 10.337, 22.237], [2.609, 1.756, 19.638], [7.977, 5.083, 21.758], [10.375, 6.834, 23.763], [4.105, 6.952, 19.482], [7.932, 6.838, 23.713], [4.304, 9.594, 19.636], [6.568, 3.332, 22.238], [8.26, 1.602, 19.606], [1.318, 3.338, 22.239], [1.717, 10.387, 20.035], [7.087, 6.766, 19.915], [7.979, 1.587, 21.756], [6.887, 10.389, 20.178], [7.936, 3.335, 23.714], [3.004, 5.244, 19.599], [3.977, 8.58, 23.336], [9.227, 8.584, 23.341], [8.063, 4.892, 19.675], [6.564, 6.831, 22.238], [9.23, 5.084, 23.342], [2.683, 6.836, 23.706], [3.982, 1.581, 23.338], [1.521, 6.768, 20.127], [3.002, 6.28, 16.531], [6.565, 10.333, 22.237], [0.198, 8.586, 21.951], [1.651, 5.296, 17.925], [6.776, 3.271, 20.12], [4.112, 5.382, 14.933], [1.483, 3.442, 20.12], [9.231, 1.586, 23.342], [2.639, 8.503, 19.585], [0.2, 1.59, 21.951], [2.728, 5.081, 21.753], [1.313, 6.835, 22.234], [9.312, 1.126, 15.806], [6.54, 9.704, 14.679], [0.198, 5.085, 21.949], [5.529, 3.474, 14.536], [0.888, 1.716, 13.486], [2.213, 2.573, 12.283], [4.903, 9.248, 15.179], [8.727, 9.944, 14.279], [10.315, 5.282, 14.64], [9.987, 2.908, 14.069], [9.12, 9.079, 16.484], [1.648, 10.459, 16.999], [6.765, 1.541, 18.194], [9.878, 3.761, 16.443], [4.798, 10.177, 16.892], [9.163, 9.583, 12.016], [4.028, 3.523, 19.728], [4.54, 7.601, 16.555], [4.294, 5.194, 17.721], [10.382, 7.795, 12.464], [3.444, 6.427, 13.471], [9.302, 3.321, 19.904], [5.602, 10.405, 18.604], [10.229, 6.66, 16.686], [4.64, 2.679, 16.429]]}, "structure_after_r2SCAN": {"cell_angstrom": [10.5, 10.5, 29.0], "elements": "O O O O O Si Si Si Si O Si Si O O O O O O O O Si Si O O Si Si O O O O Si O O Si Si O O Si O O Si Si Si Si O Si O O O O O O Si Si O O O Si O O O O O Si O O O O O Si O O Hf O Hf Hf Hf Hf O O O O O O O O O O O Hf O O O O O O O O O O O O O O Hf Hf Hf O O O O O Hf Hf Hf O O O O O Hf Hf Hf Hf Hf Hf O Hf O Hf Hf O O O O O Hf Hf O O Hf O O O Ca Ta O Ta Ca Ca O O O O O O O O O O Ca Ta O Ta O O", "tags": "0110100111100100111001010110001111000011111110111000011100000000001110012211112111212112212221211212122112122121212112121221222211221111212221121111111111111111111111", "positions_angstrom": [[1.5, 6.109, 8.568], [10.424, 1.615, 11.756], [1.837, 7.97, 17.699], [9.453, 1.032, 5.241], [7.521, 3.411, 15.094], [4.208, 8.184, 6.246], [9.647, 2.476, 6.036], [0.425, 6.97, 18.199], [8.987, 7.704, 15.984], [3.535, 9.444, 10.458], [7.314, 4.031, 9.501], [3.072, 6.487, 8.434], [7.533, 4.379, 7.937], [10.192, 5.456, 12.349], [8.498, 3.562, 5.622], [2.8, 2.696, 7.56], [2.146, 1.68, 9.783], [6.03, 4.86, 10.121], [2.212, 7.596, 12.045], [9.347, 2.106, 7.599], [7.524, 4.675, 6.351], [2.104, 3.05, 10.686], [7.769, 8.031, 7.679], [5.606, 3.011, 11.925], [6.704, 9.218, 7.709], [0.342, 7.137, 8.898], [7.553, 7.167, 16.551], [3.265, 4.152, 5.476], [8.193, 6.123, 5.966], [9.105, 8.671, 5.439], [4.859, 4.276, 11.096], [3.69, 0.332, 14.563], [9.153, 0.515, 9.728], [6.486, 1.82, 11.153], [9.963, 10.041, 5.752], [0.976, 9.902, 5.233], [5.645, 8.907, 6.524], [2.952, 1.328, 8.424], [5.562, 0.505, 11.014], [3.536, 3.81, 10.302], [10.058, 4.956, 10.842], [2.605, 8.121, 10.558], [9.22, 0.645, 11.344], [8.98, 2.919, 15.446], [9.928, 6.432, 10.027], [2.338, 2.895, 6.003], [7.833, 1.396, 11.92], [3.496, 6.892, 9.938], [8.656, 4.255, 10.375], [3.351, 7.867, 7.599], [0.69, 3.065, 5.871], [9.98, 10.101, 7.374], [4.397, 5.188, 6.114], [4.854, 10.169, 9.83], [5.874, 9.132, 9.123], [4.414, 5.32, 12.259], [5.934, 4.643, 5.911], [2.359, 10.478, 5.848], [3.961, 5.355, 7.682], [3.424, 9.337, 5.426], [2.252, 0.192, 7.48], [2.692, 1.472, 5.253], [4.458, 0.77, 8.688], [8.807, 7.499, 6.572], [10.143, 7.243, 7.436], [4.354, 6.725, 5.499], [1.167, 8.331, 9.724], [0.84, 4.048, 10.366], [6.873, 2.469, 9.703], [9.003, 0.622, 8.156], [7.481, 0.161, 7.726], [9.186, 7.531, 14.377], [4.036, 5.352, 23.214], [5.186, 3.601, 23.639], [8.21, 8.874, 19.518], [5.415, 3.518, 18.111], [0.299, 3.837, 18.23], [10.279, 0.273, 17.208], [10.436, 3.61, 23.643], [9.936, 5.696, 18.796], [4.383, 8.085, 13.686], [2.072, 2.786, 17.72], [2.744, 3.608, 23.59], [6.792, 5.097, 17.992], [5.506, 5.352, 21.825], [10.054, 1.99, 18.219], [2.069, 2.556, 14.897], [5.505, 8.854, 21.823], [10.432, 10.609, 23.638], [3.111, 1.574, 16.224], [7.99, 10.608, 23.589], [8.032, 8.858, 21.631], [5.507, 1.855, 21.82], [6.65, 8.984, 18.152], [2.741, 10.605, 23.586], [9.163, 10.523, 18.99], [1.93, 6.584, 14.622], [2.785, 1.86, 21.631], [0.544, 10.775, 14.053], [2.783, 8.859, 21.626], [9.913, 8.131, 18.864], [5.183, 10.604, 23.636], [5.181, 7.102, 23.638], [4.344, 1.662, 18.533], [5.97, 7.003, 17.808], [1.371, 10.61, 22.113], [2.65, 2.024, 19.501], [8.034, 5.356, 21.634], [10.432, 7.106, 23.639], [4.128, 7.216, 19.372], [7.989, 7.111, 23.589], [4.345, 9.842, 19.439], [6.624, 3.604, 22.114], [8.324, 1.86, 19.482], [1.374, 3.611, 22.115], [1.758, 10.65, 19.939], [7.117, 7.033, 19.793], [8.036, 1.86, 21.632], [6.918, 10.657, 20.048], [7.993, 3.608, 23.59], [3.053, 5.502, 19.497], [4.034, 8.853, 23.212], [9.284, 8.857, 23.217], [8.095, 5.161, 19.554], [6.62, 7.104, 22.114], [9.287, 5.356, 23.218], [2.74, 7.109, 23.582], [4.039, 1.854, 23.214], [1.538, 7.031, 19.984], [3.019, 6.531, 16.446], [6.622, 10.605, 22.113], [0.255, 8.859, 21.827], [1.677, 5.572, 17.829], [6.823, 3.536, 19.996], [4.176, 5.633, 14.885], [1.534, 3.71, 20.01], [9.288, 1.859, 23.218], [2.675, 8.79, 19.454], [0.257, 1.863, 21.827], [2.785, 5.354, 21.629], [1.369, 7.108, 22.11], [9.168, 1.356, 15.858], [6.478, 9.903, 14.448], [0.255, 5.358, 21.825], [5.509, 3.74, 14.415], [0.875, 1.945, 13.491], [2.234, 2.708, 12.247], [4.86, 9.493, 15.039], [8.698, 10.159, 14.234], [10.327, 5.426, 14.62], [9.945, 3.079, 14.081], [9.201, 9.277, 16.328], [1.736, 10.776, 17.012], [6.844, 1.823, 18.061], [9.791, 3.966, 16.434], [4.893, 10.496, 16.722], [9.238, 9.702, 12.027], [4.08, 3.792, 19.633], [4.547, 7.89, 16.434], [4.312, 5.458, 17.616], [10.265, 7.785, 12.331], [3.437, 6.563, 13.401], [9.33, 3.59, 19.765], [5.663, 10.684, 18.447], [10.267, 6.871, 16.61], [4.683, 2.942, 16.324]]}, "run_times": ["melt and quench of 2 cells with the learned potential PET-MAD, 64 runs (166 atoms): 2,098 to 5,606 s each on 4 vCPUs (AMD EPYC, Intel Xeon).", "r²SCAN relaxation, 128 runs (166 atoms): 123 to 838 s each on 16 vCPUs (AMD EPYC, Intel Xeon).", "HSE06 single point, 4 runs (166 atoms): 647 to 908 s each on 16 vCPUs (AMD EPYC, Intel Xeon)."]}